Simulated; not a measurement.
{"formula": "MnInCrS4", "space_group": "Imma", "property": "magnetic ground state among collinear orders", "method": {"name": "r²SCAN", "program": "dft", "known_error": "On insulators without a U in our tests, it told rightly whether a magnet has a net moment or is an antiferromagnet in 124 of 135, missed measured ordered moments by 0.4 μB on average, and gave an order to 9 of 22 that really have none. Its competing phases and elements may have used one too. Put on one zero, their energies agreed within 0.13 meV per atom in nine of ten, but about one magnetic run in fifty ended in another state."}, "notes": ["The moments are spins alone, and a site's is that within a sphere whose radius is about 0.4 of its atom's shortest bond.", "A label such as S1 counts that element's sites, in the structure's order."], "caution": "Some of these results are doubtful; see the notes after them.", "structure": {"cell": {"a": 7.292, "b": 7.422, "c": 10.474}, "sites": [["Mn", "4e", 0, 0.25, 0.6264], ["In", "4a", 0, 0, 0], ["Cr", "4c", 0.25, 0.25, 0.25], ["S", "8h", 0, 0.0265, 0.2493], ["S", "8i", 0.2462, 0.25, 0.0189]], "relaxed_in": "r²SCAN", "starting_structure": "a calculated one from the Materials Project"}, "values": {"magnetic_order": "antiferromagnetic", "kind_of_order_is_decided_in_this_method": true, "net_moment_μB_per_formula_unit": 0.0, "site_moments_μB": {"Mn": [4.17, -4.17], "Cr": [2.8, -2.8], "S1": [0.05, -0.05], "S2": [0.05, -0.05]}, "list_of_orders": [{"order": "the ground state's order (spins opposed in none of the Cr–Cr pairs at 3.65 Å, none of the Cr–Mn pairs at 4.33 Å and all at 4.36 Å)", "energy_meV_per_magnetic_atom": -10.9}, {"order": "spins opposed in half of the Cr–Cr pairs at 3.65 Å, 1/4 of the Cr–Mn pairs at 4.33 Å and 1/4 at 4.36 Å", "energy_meV_per_magnetic_atom": -7.3}, {"order": "spins opposed in none of the Cr–Cr pairs at 3.65 Å, half of the Cr–Mn pairs at 4.33 Å and none at 4.36 Å", "energy_meV_per_magnetic_atom": -5.7}, {"order": "parallel spins", "energy_meV_per_magnetic_atom": 0}, {"order": "spins opposed in all of the Cr–Cr pairs at 3.65 Å, half of the Cr–Mn pairs at 4.33 Å and half at 4.36 Å", "energy_meV_per_magnetic_atom": 1.7}, {"order": "Cr opposed to Mn (spins opposed in none of the Cr–Cr pairs at 3.65 Å, all of the Cr–Mn pairs at 4.33 Å and all at 4.36 Å)", "energy_meV_per_magnetic_atom": 6.5}]}, "ground_state": {"method": "r²SCAN", "program": "dft", "energy_above_hull_meV_per_atom": 23}, "notes_on_the_results": {"notes": ["By their coarse meshes of k-points, the list's energies can be several meV off.", "Spins are parallel out to 3.65 Å, and opposed in 1/3 of the Cr–Mn pairs at 4.34 Å and in none of the Mn–Mn pairs at 4.47 Å. The spins form (001) layers 1.3 to 2.6 Å apart, three up and three down.", "This is the lowest state found from 14 collinear starts. The list's distances and energies, per Mn or Cr atom, are from rougher runs with fewer k-points, on the structure relaxed from parallel spins. With the two compared states relaxed and with the full k-points, this state lies 12.4 meV per Mn or Cr atom below parallel spins. The list leaves out further states, from −5.5 up.", "Without a U, the gap in r²SCAN of a compound with moments on an open d shell can be several times too narrow."]}}